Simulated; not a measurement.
{"formula": "Rb2Ca(CO3)2", "space_group": "R-3m", "property": "effective masses", "method": {"name": "r²SCAN without spin–orbit coupling or phonons, as the bare bands' conductivity masses, averaged over each edge's carriers at 300 K", "program": "The DFT code and BoltzTraP2 26.3.1", "known_error": "In our tests against HSE06 with spin–orbit coupling, r²SCAN's mean masses were 8% off for the electrons of 12 semiconductors and 13% off for the holes of nine, which were mostly too light."}, "notes": ["A carrier's mass is the harmonic mean over directions.", "The distance to the next band is the least at one k-point, among the states within 0.1 eV of the edge.", "The remaining notes are on the crystal's structure and ground state.", "The gap in r²SCAN is typically 20 to 30% too narrow, by our tests."], "values": {"electron_mass_mₑ": 0.87, "electron_masses_by_direction_mₑ": {"in the ab plane": 0.72, "along c": 1.5}, "electron_density_of_states_mass_mₑ": 0.94, "effective_density_of_conduction_states_at_300_K_per_cm3": 2.3e+19, "conduction_bottom_at": "Γ", "distance_to_the_next_conduction_band_eV": 0.02, "hole_mass_mₑ": 2.9, "hole_masses_by_direction_mₑ": {"in the ab plane": 2.0, "along c": 34}, "hole_density_of_states_mass_mₑ": 3.8, "effective_density_of_valence_states_at_300_K_per_cm3": 1.9e+20, "valence_top_at": "Γ", "distance_to_the_next_valence_band_eV": 0.11}, "structure": {"cell": {"a": 5.497, "c": 18.477}, "sites": [["Rb", "6c", 0, 0, 0.2105], ["Ca", "3a", 0, 0, 0], ["C", "6c", 0, 0, 0.4073], ["O", "18h", 0.1355, 0.8645, 0.5923]], "relaxed_in": "r²SCAN", "starting_structure": "a calculated one, made by putting other elements into a structure from the Materials Project or the Crystallography Open Database and relaxing it with the learned potential PET-OMat"}, "ground_state": {"method": "r²SCAN", "program": "dft", "energy_above_hull_meV_per_atom": 0, "magnetic_order": "none"}, "run_times": {"this_property": ["r²SCAN single point with band energies, 3 runs (11 atoms, 108 k-points): from 7 s (bands at 84 k-points) to 10 s (bands at 106 k-points) on 4 vCPUs, summing to 25 s.", "r²SCAN single point with band energies, 2 runs (11 atoms, 108 k-points, bands at 320 k-points): 8 to 17 s each on 16 vCPUs.", "BoltzTraP2, band interpolation and Boltzmann transport (11 atoms, 4 bands, 219 irreducible k-points): 5 s on 4 vCPUs (Intel Xeon).", "Together these used 8.7 vCPU-minutes."]}}